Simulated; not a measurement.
{"series": "Crystals in Pnma with 4 Ge, 4 Ni and 4 X in the primitive cell: Hall coefficients", "what_changes": "the element X, and at times its site or the structure's type", "about": "These values are gathered from the members' own records, and the series may have further members that aren't given here. A pair of members is compared in the methods that have both. The methods disagree on it if two put it in opposite orders, each by more than any stated margin, and it's otherwise too close to tell if one is within that margin. Signs are counted likewise. A percentage is null where the mean size is within the margin. Agreement between methods doesn't show that they're right.", "quantities": [{"quantity": "the mean weak-field Hall coefficient at 295 K, for equal mean free paths, in 1e-10 m³/C", "methods_and_checks": ["Plane-wave PAW DFT, on perfect crystals at zero pressure, some of which may really be disordered, or stable only at another pressure or temperature. The main method is r²SCAN. Every method takes the main one's 0 K lattice. The transport is semiclassical, and the scattering isn't calculated: all states are assumed to have equal paths. The mean is a third of the Hall tensor's trace, and is negative for electrons. Our Hall coefficients missed their lab check, which was fixed beforehand for equal paths. In 15 nonmagnetic compounds at room temperature, two of them silicides and none an aluminide, the main method's differed from the measured ones by a median 59%, with one sign wrong, and 5 of 14 elements' signs were wrong too. For equal times the compounds' differed by 57%, with no sign wrong. With the phonons' own scattering they differed by 39%, with no sign wrong, in the 14 that gave a value. Most of the measurements are of films or were read off figures, and three doubtful ones were left out. Other studies of three of our worst misses, which we looked for only afterwards, differ from those used by up to tenfold and lie nearer to ours, so these figures may overstate our errors up to twofold."], "members": [{"member": "MgNiGe (Pnma)", "note": "In HSE06 the program warned of a possible lower state, with a gap or unpaired spins, though true metals can get that warning too. None was searched for. The mean Hall coefficient's sign depends on the scattering: r²SCAN's for equal paths is the opposite of that for equal times, and so may be wrong. In r²SCAN its bands' parts of the mean Hall coefficient for equal paths nearly cancel, so unequal scattering could change even its sign. In r²SCAN its ρλ differs 2.2-fold between directions, so a polycrystal's Hall coefficient can lie far from this mean.", "r²SCAN": -0.533, "PBEsol": -0.459, "LAK": -0.47, "HSE06": -0.539, "r²SCAN with spin–orbit coupling": -0.507}, {"member": "ScNiGe (Pnma)", "note": "In HSE06 the program warned of a possible lower state, with a gap or unpaired spins, though true metals can get that warning too. None was searched for. In r²SCAN its ρλ differs 2.9-fold between directions, so a polycrystal's Hall coefficient can lie far from this mean.", "r²SCAN": 2.83, "PBEsol": 2.76, "LAK": 2.85, "HSE06": 2.67, "r²SCAN with spin–orbit coupling": 2.81}, {"member": "TiNiGe (Pnma)", "note": "In HSE06 its Fermi surface is small, so a slight shift of its bands or slight doping could change these values greatly. In r²SCAN its bands' parts of the mean Hall coefficient for equal paths nearly cancel, so unequal scattering could change even its sign. In r²SCAN its ρλ differs 2.3-fold between directions, so a polycrystal's Hall coefficient can lie far from this mean.", "r²SCAN": -9.41, "PBEsol": -9.7, "LAK": -10.0, "HSE06": -27.0, "r²SCAN with spin–orbit coupling": -9.15}, {"member": "SrNiGe (Pnma)", "note": "In r²SCAN its ρλ differs 2.7-fold between directions, so a polycrystal's Hall coefficient can lie far from this mean.", "r²SCAN": -3.57, "PBEsol": -3.25, "LAK": -3.52, "HSE06": 0.169, "r²SCAN with spin–orbit coupling": -2.83}, {"member": "YNiGe (Pnma)", "note": "In HSE06 the program warned of a possible lower state, with a gap or unpaired spins, though true metals can get that warning too. None was searched for. For a field along at least one axis, the Hall coefficient's sign depends on the scattering.", "r²SCAN": 2.4, "PBEsol": 2.28, "LAK": 2.48, "HSE06": 2.41, "r²SCAN with spin–orbit coupling": 2.43}, {"member": "NbNiGe (Pnma)", "note": "In HSE06 the program warned of a possible lower state, with a gap or unpaired spins, though true metals can get that warning too. None was searched for. In r²SCAN its bands' parts of the mean Hall coefficient for equal paths nearly cancel, so unequal scattering could change even its sign. In r²SCAN its ρλ differs 2.2-fold between directions, so a polycrystal's Hall coefficient can lie far from this mean.", "r²SCAN": -0.385, "PBEsol": 0.081, "LAK": -0.769, "HSE06": 0.43, "r²SCAN with spin–orbit coupling": -0.251}, {"member": "LuNiGe (Pnma)", "note": "In HSE06 the program warned of a possible lower state, with a gap or unpaired spins, though true metals can get that warning too. None was searched for. In r²SCAN its ρλ differs 2.3-fold between directions, so a polycrystal's Hall coefficient can lie far from this mean.", "r²SCAN": 2.6, "PBEsol": 2.38, "LAK": 2.68, "HSE06": 2.48, "r²SCAN with spin–orbit coupling": 2.6}, {"member": "HfNiGe (Pnma)", "note": "In HSE06 its Fermi surface is small, so a slight shift of its bands or slight doping could change these values greatly. In r²SCAN its bands' parts of the mean Hall coefficient for equal paths nearly cancel, so unequal scattering could change even its sign. In r²SCAN its ρλ differs 2.1-fold between directions, so a polycrystal's Hall coefficient can lie far from this mean.", "r²SCAN": -17.4, "PBEsol": -19.1, "LAK": -18.1, "HSE06": -27.9, "r²SCAN with spin–orbit coupling": -17.8}, {"member": "TaNiGe (Pnma)", "note": "In HSE06 the program warned of a possible lower state, with a gap or unpaired spins, though true metals can get that warning too. None was searched for. For a field along at least one axis, the Hall coefficient's sign depends on the scattering.", "r²SCAN": 2.4, "PBEsol": 2.38, "LAK": 2.32, "HSE06": 2.73, "r²SCAN with spin–orbit coupling": 2.44}], "agreement": {"margin": 0.05, "all methods": {"on_each_member's_sign": {"agree": 7, "disagree": 2}, "on_each_pair's_order": {"agree": 31, "disagree": 5}}, "PBEsol against r²SCAN": {"on_each_member's_sign": {"agree": 8, "disagree": 1}, "on_each_pair's_order": {"agree": 34, "disagree": 0, "too_close_to_tell": 2}, "mean_difference": -0.173, "mean_absolute_difference_as_percent_of_the_mean_size": 7.9, "mean_absolute_difference_in_changes_between_members_as_percent_of_their_mean_size": 8.5}, "LAK against r²SCAN": {"on_each_member's_sign": {"agree": 9, "disagree": 0}, "on_each_pair's_order": {"agree": 34, "disagree": 1, "too_close_to_tell": 1}, "mean_difference": -0.162, "mean_absolute_difference_as_percent_of_the_mean_size": 4.9, "mean_absolute_difference_in_changes_between_members_as_percent_of_their_mean_size": 4.7}, "HSE06 against r²SCAN": {"on_each_member's_sign": {"agree": 7, "disagree": 2}, "on_each_pair's_order": {"agree": 32, "disagree": 3, "too_close_to_tell": 1}, "mean_difference": -2.61, "mean_absolute_difference_as_percent_of_the_mean_size": 80.1, "mean_absolute_difference_in_changes_between_members_as_percent_of_their_mean_size": 91.3}, "r²SCAN with spin–orbit coupling against r²SCAN": {"on_each_member's_sign": {"agree": 9, "disagree": 0}, "on_each_pair's_order": {"agree": 35, "disagree": 0, "too_close_to_tell": 1}, "mean_difference": 0.09, "mean_absolute_difference_as_percent_of_the_mean_size": 4.0, "mean_absolute_difference_in_changes_between_members_as_percent_of_their_mean_size": 4.3}}}, {"quantity": "the mean weak-field Hall coefficient at 295 K, for equal relaxation times, in 1e-10 m³/C", "methods_and_checks": ["Plane-wave PAW DFT, on perfect crystals at zero pressure, some of which may really be disordered, or stable only at another pressure or temperature. The main method is r²SCAN. Every method takes the main one's 0 K lattice. The transport is semiclassical, and the scattering isn't calculated: all states are assumed to have equal times. The mean is a third of the Hall tensor's trace, and is negative for electrons. Our Hall coefficients missed their lab check, which was fixed beforehand for equal paths. In 15 nonmagnetic compounds at room temperature, two of them silicides and none an aluminide, the main method's differed from the measured ones by a median 59%, with one sign wrong, and 5 of 14 elements' signs were wrong too. For equal times the compounds' differed by 57%, with no sign wrong. With the phonons' own scattering they differed by 39%, with no sign wrong, in the 14 that gave a value. Most of the measurements are of films or were read off figures, and three doubtful ones were left out. Other studies of three of our worst misses, which we looked for only afterwards, differ from those used by up to tenfold and lie nearer to ours, so these figures may overstate our errors up to twofold."], "members": [{"member": "MgNiGe (Pnma)", "note": "In HSE06 the program warned of a possible lower state, with a gap or unpaired spins, though true metals can get that warning too. None was searched for. The mean Hall coefficient's sign depends on the scattering: r²SCAN's for equal paths is the opposite of that for equal times, and so may be wrong. In r²SCAN its bands' parts of the mean Hall coefficient for equal paths nearly cancel, so unequal scattering could change even its sign. In r²SCAN its ρλ differs 2.2-fold between directions, so a polycrystal's Hall coefficient can lie far from this mean.", "r²SCAN": 1.63, "PBEsol": 1.49, "LAK": 1.77, "HSE06": 1.26, "r²SCAN with spin–orbit coupling": 1.66}, {"member": "ScNiGe (Pnma)", "note": "In HSE06 the program warned of a possible lower state, with a gap or unpaired spins, though true metals can get that warning too. None was searched for. In r²SCAN its ρλ differs 2.9-fold between directions, so a polycrystal's Hall coefficient can lie far from this mean.", "r²SCAN": 3.29, "PBEsol": 3.09, "LAK": 3.2, "HSE06": 3.0, "r²SCAN with spin–orbit coupling": 3.35}, {"member": "TiNiGe (Pnma)", "note": "In HSE06 its Fermi surface is small, so a slight shift of its bands or slight doping could change these values greatly. In r²SCAN its bands' parts of the mean Hall coefficient for equal paths nearly cancel, so unequal scattering could change even its sign. In r²SCAN its ρλ differs 2.3-fold between directions, so a polycrystal's Hall coefficient can lie far from this mean.", "r²SCAN": -18.3, "PBEsol": -17.6, "LAK": -22.6, "HSE06": -39.5, "r²SCAN with spin–orbit coupling": -15.3}, {"member": "SrNiGe (Pnma)", "note": "In r²SCAN its ρλ differs 2.7-fold between directions, so a polycrystal's Hall coefficient can lie far from this mean.", "r²SCAN": -2.0, "PBEsol": -1.44, "LAK": -1.78, "HSE06": -1.8, "r²SCAN with spin–orbit coupling": -1.09}, {"member": "YNiGe (Pnma)", "note": "In HSE06 the program warned of a possible lower state, with a gap or unpaired spins, though true metals can get that warning too. None was searched for. For a field along at least one axis, the Hall coefficient's sign depends on the scattering.", "r²SCAN": 3.37, "PBEsol": 3.31, "LAK": 3.15, "HSE06": 3.31, "r²SCAN with spin–orbit coupling": 3.39}, {"member": "NbNiGe (Pnma)", "note": "In HSE06 the program warned of a possible lower state, with a gap or unpaired spins, though true metals can get that warning too. None was searched for. In r²SCAN its bands' parts of the mean Hall coefficient for equal paths nearly cancel, so unequal scattering could change even its sign. In r²SCAN its ρλ differs 2.2-fold between directions, so a polycrystal's Hall coefficient can lie far from this mean.", "r²SCAN": -2.0, "PBEsol": -1.32, "LAK": -2.64, "HSE06": -0.788, "r²SCAN with spin–orbit coupling": -1.77}, {"member": "LuNiGe (Pnma)", "note": "In HSE06 the program warned of a possible lower state, with a gap or unpaired spins, though true metals can get that warning too. None was searched for. In r²SCAN its ρλ differs 2.3-fold between directions, so a polycrystal's Hall coefficient can lie far from this mean.", "r²SCAN": 3.14, "PBEsol": 3.08, "LAK": 3.03, "HSE06": 2.94, "r²SCAN with spin–orbit coupling": 3.17}, {"member": "HfNiGe (Pnma)", "note": "In HSE06 its Fermi surface is small, so a slight shift of its bands or slight doping could change these values greatly. In r²SCAN its bands' parts of the mean Hall coefficient for equal paths nearly cancel, so unequal scattering could change even its sign. In r²SCAN its ρλ differs 2.1-fold between directions, so a polycrystal's Hall coefficient can lie far from this mean.", "r²SCAN": -5.0, "PBEsol": -1.88, "LAK": -9.23, "HSE06": -23.3, "r²SCAN with spin–orbit coupling": 4.16}, {"member": "TaNiGe (Pnma)", "note": "In HSE06 the program warned of a possible lower state, with a gap or unpaired spins, though true metals can get that warning too. None was searched for. For a field along at least one axis, the Hall coefficient's sign depends on the scattering.", "r²SCAN": 1.52, "PBEsol": 1.59, "LAK": 1.6, "HSE06": 2.1, "r²SCAN with spin–orbit coupling": 1.24}], "agreement": {"margin": 0.05, "all methods": {"on_each_member's_sign": {"agree": 8, "disagree": 1}, "on_each_pair's_order": {"agree": 25, "disagree": 9, "too_close_to_tell": 2}}, "PBEsol against r²SCAN": {"on_each_member's_sign": {"agree": 9, "disagree": 0}, "on_each_pair's_order": {"agree": 33, "disagree": 1, "too_close_to_tell": 2}, "mean_difference": 0.519, "mean_absolute_difference_as_percent_of_the_mean_size": 13.9, "mean_absolute_difference_in_changes_between_members_as_percent_of_their_mean_size": 14.3}, "LAK against r²SCAN": {"on_each_member's_sign": {"agree": 9, "disagree": 0}, "on_each_pair's_order": {"agree": 34, "disagree": 0, "too_close_to_tell": 2}, "mean_difference": -1.02, "mean_absolute_difference_as_percent_of_the_mean_size": 24.9, "mean_absolute_difference_in_changes_between_members_as_percent_of_their_mean_size": 26.1}, "HSE06 against r²SCAN": {"on_each_member's_sign": {"agree": 9, "disagree": 0}, "on_each_pair's_order": {"agree": 34, "disagree": 1, "too_close_to_tell": 1}, "mean_difference": -4.27, "mean_absolute_difference_as_percent_of_the_mean_size": 105.4, "mean_absolute_difference_in_changes_between_members_as_percent_of_their_mean_size": 117.7}, "r²SCAN with spin–orbit coupling against r²SCAN": {"on_each_member's_sign": {"agree": 8, "disagree": 1}, "on_each_pair's_order": {"agree": 27, "disagree": 7, "too_close_to_tell": 2}, "mean_difference": 1.46, "mean_absolute_difference_as_percent_of_the_mean_size": 34.1, "mean_absolute_difference_in_changes_between_members_as_percent_of_their_mean_size": 38.8}}}, {"quantity": "the transverse magnetoresistance at 295 K, in 10 T and for a path of 10 nm, in %", "methods_and_checks": ["Plane-wave PAW DFT, on perfect crystals at zero pressure, some of which may really be disordered, or stable only at another pressure or temperature. The main method is r²SCAN. Every method takes the main one's 0 K lattice. The transport is semiclassical, and the scattering isn't calculated: all states are assumed to have equal paths. It's a mean over three axes at right angles, and has no lab check."], "members": [{"member": "MgNiGe (Pnma)", "note": "In HSE06 the program warned of a possible lower state, with a gap or unpaired spins, though true metals can get that warning too. None was searched for.", "r²SCAN": 1.8, "PBEsol": 1.8, "LAK": 1.8, "HSE06": 1.8, "r²SCAN with spin–orbit coupling": 2.8}, {"member": "ScNiGe (Pnma)", "note": "In HSE06 the program warned of a possible lower state, with a gap or unpaired spins, though true metals can get that warning too. None was searched for.", "r²SCAN": 1.7, "PBEsol": 1.8, "LAK": 1.6, "HSE06": 1.5, "r²SCAN with spin–orbit coupling": 2.6}, {"member": "TiNiGe (Pnma)", "note": "In HSE06 its Fermi surface is small, so a slight shift of its bands or slight doping could change these values greatly.", "r²SCAN": 3.1, "PBEsol": 3.2, "LAK": 3.3, "HSE06": 4.6, "r²SCAN with spin–orbit coupling": 4.5}, {"member": "SrNiGe (Pnma)", "r²SCAN": 0.88, "PBEsol": 0.91, "LAK": 0.91, "HSE06": 1.4, "r²SCAN with spin–orbit coupling": 2.1}, {"member": "YNiGe (Pnma)", "note": "In HSE06 the program warned of a possible lower state, with a gap or unpaired spins, though true metals can get that warning too. None was searched for.", "r²SCAN": 2.3, "PBEsol": 2.3, "LAK": 2.2, "HSE06": 2.0, "r²SCAN with spin–orbit coupling": 3.1}, {"member": "NbNiGe (Pnma)", "note": "In HSE06 the program warned of a possible lower state, with a gap or unpaired spins, though true metals can get that warning too. None was searched for.", "r²SCAN": 2.1, "PBEsol": 2.1, "LAK": 2.1, "HSE06": 2.0, "r²SCAN with spin–orbit coupling": 2.9}, {"member": "LuNiGe (Pnma)", "note": "In HSE06 the program warned of a possible lower state, with a gap or unpaired spins, though true metals can get that warning too. None was searched for.", "r²SCAN": 2.1, "PBEsol": 2.2, "LAK": 2.1, "HSE06": 2.0, "r²SCAN with spin–orbit coupling": 2.9}, {"member": "HfNiGe (Pnma)", "note": "In HSE06 its Fermi surface is small, so a slight shift of its bands or slight doping could change these values greatly.", "r²SCAN": 3.7, "PBEsol": 4.1, "LAK": 3.9, "HSE06": 4.1, "r²SCAN with spin–orbit coupling": 6.0}, {"member": "TaNiGe (Pnma)", "note": "In HSE06 the program warned of a possible lower state, with a gap or unpaired spins, though true metals can get that warning too. None was searched for.", "r²SCAN": 1.5, "PBEsol": 1.5, "LAK": 1.5, "HSE06": 1.5, "r²SCAN with spin–orbit coupling": 2.2}], "agreement": {"margin": 0.01, "all methods": {"on_each_member's_sign": {"agree": 9, "disagree": 0}, "on_each_pair's_order": {"agree": 30, "disagree": 1, "too_close_to_tell": 5}}, "PBEsol against r²SCAN": {"on_each_member's_sign": {"agree": 9, "disagree": 0}, "on_each_pair's_order": {"agree": 34, "disagree": 0, "too_close_to_tell": 2}, "mean_difference": 0.0811, "mean_absolute_difference_as_percent_of_the_mean_size": 3.8, "mean_absolute_difference_in_changes_between_members_as_percent_of_their_mean_size": 12.5}, "LAK against r²SCAN": {"on_each_member's_sign": {"agree": 9, "disagree": 0}, "on_each_pair's_order": {"agree": 35, "disagree": 0, "too_close_to_tell": 1}, "mean_difference": 0.0256, "mean_absolute_difference_as_percent_of_the_mean_size": 3.3, "mean_absolute_difference_in_changes_between_members_as_percent_of_their_mean_size": 12.3}, "HSE06 against r²SCAN": {"on_each_member's_sign": {"agree": 9, "disagree": 0}, "on_each_pair's_order": {"agree": 31, "disagree": 1, "too_close_to_tell": 4}, "mean_difference": 0.191, "mean_absolute_difference_as_percent_of_the_mean_size": 16.3, "mean_absolute_difference_in_changes_between_members_as_percent_of_their_mean_size": 59.5}, "r²SCAN with spin–orbit coupling against r²SCAN": {"on_each_member's_sign": {"agree": 9, "disagree": 0}, "on_each_pair's_order": {"agree": 35, "disagree": 0, "too_close_to_tell": 1}, "mean_difference": 1.1, "mean_absolute_difference_as_percent_of_the_mean_size": 51.7, "mean_absolute_difference_in_changes_between_members_as_percent_of_their_mean_size": 52.6}}}]}